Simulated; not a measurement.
{"formula": "IrSi3", "space_group": "P6_3mc", "property": "relaxed structure and ground state", "method": {"name": "vdW-DF2", "program": "VASP 6.6.1", "in_general": "The crystal is relaxed with density functional theory in VASP, a plane-wave PAW code, using vdW-DF2, a nonlocal van der Waals functional, with spin. DFT starts from a learned potential's guess (PET-MAD or PET-OMat) where that lies near the starting structure, and from the starting structure too where the guess goes far. A few collinear magnetic orders are tried wherever a moment survives, and the relaxation keeps the starting symmetry unless such an order lowers it. All this is at 0 K, for perfectly ordered crystals, without zero-point energy, spin–orbit coupling or a Hubbard U. VASP gives the energies, forces and stresses, and our own optimiser moves the atoms and the cell, with the stress corrected for the finite cutoff."}, "structure": {"cell": {"a": 4.891, "c": 6.82}, "sites": [["Ir", "2b", "1/3", "2/3", 0], ["Si", "6c", 0.1659, 0.8341, 0.3032]], "relaxed_in": "vdW-DF2", "starting_structure": "a calculated one from the Materials Project", "before_relaxation": {"space_group": "P6_3mc", "cell": {"a": 4.778, "c": 6.423}, "sites": [["Ir", "2b", "1/3", "2/3", 0], ["Si", "6c", 0.1673, 0.8327, 0.3268]]}}, "values": {"volume_Å3_per_atom": 17.66, "density_g_per_cm3": 6.5, "formation_energy_eV_per_atom": 0.321, "band_gap_eV": 0.0, "magnetic_order": "none"}, "notes_on_the_results": {"notes": ["Relaxed IrSi₃: space group P6_3mc, 8 atoms in the primitive cell, 17.66 Å³ per atom, 6.50 g/cm³", "Neighbours: Ir has 9 Si (3 at 2.51 and 6 at 2.79 Å). Si has 4 Si (2 at 2.43 and 2 at 2.46 Å) and 3 Ir (1 at 2.51 and 2 at 2.79 Å).", "Formation energy: 0.321 eV per atom, from fcc Ir (space group Fm-3m) and Si (space group Fd-3m).", "Magnetism: no moments survive from a start with parallel spins.", "Band gap (vdW-DF2): none, so it is a metal. The density of states at the Fermi level, averaged over about 0.1 eV, is 0.68 per eV per atom."]}, "run_times": {"this_calculation": ["The learned potential PET-MAD, first guess at the structure, which DFT may not use (8 atoms): 11 s on 4 vCPUs (Intel Xeon).", "VASP, vdW-DF2 single point, 2 runs (8 atoms): 24 s (48 k-points, spin-polarised, light settings) and 48 s (384 k-points) on 16 vCPUs (Intel Xeon).", "The learned potential PET-OMat, finite-difference Hessian to precondition DFT's relaxation, 2 runs (8 atoms): 8 to 11 s each on 4 vCPUs (Intel Xeon).", "VASP, vdW-DF2 relaxation, 2 runs (8 atoms): 95 s (180 k-points, 4 steps) and 99 s (384 k-points, 3 steps) on 16 vCPUs (Intel Xeon).", "VASP, vdW-DF2 single point with band energies (8 atoms, 384 k-points, bands at 100 k-points): 62 s on 16 vCPUs (AMD EPYC).", "Together these used 89 vCPU-minutes."]}}